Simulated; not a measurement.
{"formula": "CsAu3Se2", "space_group": "P-3m1", "property": "Mössbauer parameters", "of": {"nucleus": "197Au"}, "method": {"name": "r²SCAN+rVV10", "program": "our DFT code", "known_error": "Those of linear gold(I) were 11 to 38% too small, and those of square-planar gold(III) up to 1.9 mm/s off, most of all where the measured one is near zero."}, "notes": ["Spin–orbit coupling is left out, which can move the gradients at and beside Au. In our tests it moved some heavy elements' by next to nothing, and Bi's in Bi₂Se₃ by over half.", "The remaining notes are on the crystal's structure and ground state.", "The gap in r²SCAN+rVV10 is typically 20 to 30% too narrow, by our tests.", "With spin–orbit coupling a gap in r²SCAN+rVV10 is usually too narrow, so it needn't be nearer the real one than the gap without."], "values": {"sites": {"Au": {"isomer_shift_mm_per_s": null, "quadrupole_splitting_mm_per_s": -4.39, "Vzz_1e21_V_per_m2": -41.3, "asymmetry": 0.13, "Vzz_axis": "towards a neighbouring Se"}}}, "structure": {"cell": {"a": 6.282, "c": 5.144}, "sites": [["Cs", "1a", 0, 0, 0], ["Au", "3f", 0.5, 0, 0.5], ["Se", "2d", "1/3", "2/3", 0.1796]], "relaxed_in": "r²SCAN+rVV10", "starting_structure": "a measured one from the Crystallography Open Database"}, "ground_state": {"method": "r²SCAN+rVV10", "program": "our DFT code", "energy_above_hull_meV_per_atom": 0, "magnetic_order": "none"}, "repeats": [{"of": "a Mössbauer calculation", "report": ["Where the record gives no value, any figure that this repeat has for it isn't a value either.", "Mössbauer parameters of ¹⁹⁷Au, by VASP in r²SCAN+rVV10, for the crystal at rest and without moments. Every atom is held where it was in our DFT code's calculation of the quadrupole splitting.", "Au: quadrupole splitting −5.47 mm/s, from Vzz = −51.5 towards a neighbouring Se and η = 0.08.", "The isomer shift isn't repeated, since VASP gives no density at a nucleus.", "Vzz is in 10²¹ V/m², and the splitting is for Q = +547 mb.", "Spin–orbit coupling is left out, which can move the gradients at and beside Au.", "The number of sites follows from the structure, which the repeat holds, so it isn't checked.", "In our repeats of about 150 crystals, VASP's gradients of over 10²¹ V/m² at Os to Hg differed in size from those of our DFT code by a median 19%, and were the larger four times in five."]}], "notes_on_the_results": {"notes": ["The parameters are for atoms at rest. Velocities are for the γ ray of 77.3 keV. The splitting has the sign of eQVzz, for the ground level's tabulated quadrupole moment Q of +547 mb (Stone, IAEA, INDC(NDS)-0833, 2021).", "At Au the isomer shift comes out as +1.66 mm/s.", "By Löwdin's projections in our DFT code, Au's d orbitals hold 9.72 electrons, and dxy + dx²−y² − (dxz + dyz)/2 − dz² is +0.19, with z along the axis of Vzz. These counts move charge from anions to cations, so they compare only between sites with like neighbours, and to about 0.03 electron. A positive imbalance makes Vzz more positive, but uneven p orbitals, which aren't counted, often outweigh it.", "The isomer shift is against a source in Pt, from the density at the nucleus by a straight line that is fitted to the measured shifts of 12 sites. It misses those by nearly a fifth of their range, so the shift isn't given as a value."]}, "run_times": {"this_property": ["Our DFT code, r²SCAN+rVV10 single point with electric field gradients (6 atoms, 243 k-points): 12 s on 4 vCPUs (Intel Xeon).", "Our DFT code, r²SCAN+rVV10 single point (6 atoms, 243 k-points): 10 s on 4 vCPUs (AMD EPYC).", "Together these used 88 vCPU-seconds."]}}